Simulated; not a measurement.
{"property": "migration barrier, by several methods", "host": "HfO2", "host_structure": "polar orthorhombic", "defect": "interstitial Br", "charge": 1, "unpaired_electrons": 0, "definition": "The highest point of the lowest path that was found on which the guest can travel without end in at least one direction, counted from the defect's lowest form (a form is a relaxed local minimum), at a fixed charge and spin. As for diffusion in equilibrium, the path needn't pass through that form, though a guest that starts there has to get out of it first. The guest may take a host atom's site while that atom stays beside it (within 3.3 Å for the lowest form, unless the path has a lower one, and about 4.7 Å on the way, or 0.3 Å more in the larger cell). It leaves out the energy to form the defect, and any trapping at others. That path is r²SCAN's, for travel along [1 0 0]. A rough first look in r²SCAN tried the charges +1 and −1. This one was taken as the lowest of those over part of the gap. It needn't be the stable one at a given Fermi level.", "in_every_method": "The structures are r²SCAN's, in fixed supercells on the host's r²SCAN lattice, and the other methods' values are at those. A method shares the doubts of those that it builds on. There is no zero-point, thermal or spin–orbit term, and the two functionals have no added dispersion term. The values are for supercells with no spin polarisation, and a state with opposite moments on two parts of the defect can be lower. A charged cell has a uniform background, and no correction, which would nearly cancel in a barrier.", "check_against_measurements": "The only measured barriers of interstitials in oxides were of H, Li and He in TiO₂, SnO₂ and In₂O₃. The methods agreed far better with each other than with those. The search can miss a lower form or path, which no later method would mend, and a measured barrier can include trapping or be along a harder direction.", "methods": [{"method": "r²SCAN", "program": "dft", "how": "Plane-wave PAW DFT, on the host's r²SCAN lattice, with the supercell fixed and all atoms free. Forms were relaxed from many starts and joined by climbing-image elastic bands, in r²SCAN at 420 eV, in 96 sites with one mean-value k-point. The search then went on from its low forms and hops in 288 sites with the Γ point. In all it took 188 relaxations and 150 bands in r²SCAN. r²SCAN's barrier is from single points on the deciding structures, at 520 eV with one mean-value k-point. Those runs were made earlier, and aren't among the times below.", "known_error": "It missed 5 measured barriers in oxides by 0.42 eV on average (at worst 1.16 too low).", "barrier_eV": 1.14}, {"method": "HSE06", "program": "dft", "how": "r²SCAN's value, plus the change from r²SCAN to HSE06 in self-consistent single points, in 96 sites at 520 eV with one mean-value k-point.", "known_error": "It missed 5 measured barriers in oxides by 0.44 eV on average (at worst 1.17 too low).", "barrier_eV": 1.3}, {"method": "RPA+ on r²SCAN's orbitals", "program": "dft", "how": "r²SCAN's value, plus the change from r²SCAN to exact exchange with random-phase correlation and a local short-range correction, evaluated once on r²SCAN's orbitals. That is for the whole cell of 96 sites at 500 eV, without the cores' correlation, at the one k-point (½, ½, 0).", "known_error": "It missed 5 measured barriers in oxides by 0.47 eV on average (at worst 1.16 too low). Another k-point moved its change by up to 0.24 eV in a test with a small gap, and by 0.03 or less in four others.", "barrier_eV": 1.27, "each_run_with_its_scf": ["62.4 minutes on 60 vCPUs, with 39 GiB", "58.1 minutes on 60 vCPUs, with 38 GiB"]}, {"method": "RPA+ on HSE06's orbitals", "program": "dft", "how": "HSE06's value, plus the change from HSE06 to exact exchange with random-phase correlation and a local short-range correction, evaluated once on HSE06's orbitals. That is for the whole cell of 96 sites at 500 eV, without the cores' correlation, at the one k-point (½, ½, 0).", "known_error": "It missed 5 measured barriers in oxides by 0.47 eV on average (at worst 1.16 too low). Other k-points moved its change by up to 0.05 eV in five hops in Si and Ge.", "barrier_eV": 1.27, "each_run_with_its_scf": ["64.4 minutes on 60 vCPUs, with 60 GiB", "76.5 minutes on 60 vCPUs, with 60 GiB"]}, {"method": "CCSD(T) embedded in RPA+", "program": "dft", "how": "The value in RPA+ on HSE06's orbitals, plus the change when coupled cluster with singles, doubles and perturbative triples replaces it for a region around the defect, in the same cell and at the same k-point. It keeps about 8 to 11 virtual natural orbitals for each occupied one, with an MP2 correction for more. The rest of the crystal stays in RPA+.", "known_error": "It missed 5 measured barriers in oxides by 0.46 eV on average (at worst 1.13 too low). A larger region or more virtual orbitals moved it by up to 0.03 eV in five simple closed-shell hops.", "why_null": "It wasn't run, since a region of whole shells, with all the nearest neighbours of the atoms that change, would have over about 48 occupied orbitals, the limit that was set for these machines' memory.", "barrier_eV": null}], "structures": {"about": "r²SCAN's places in the smaller cell, in Å, of the atoms near the change, at the minimum and then at the saddle, where like atoms are paired by nearness. The saddle needn't lie beside the minimum, so the arrows needn't show a single hop, and an atom's periodic image may be nearer to the guest than the place that is shown.", "unit_cell_ang": [[5.246, 0.0, 0.0], [0.0, 5.03, 0.0], [0.0, 0.0, 5.059]], "supercell_ang": [[10.493, 0.0, 0.0], [5.246, 10.061, 0.0], [5.246, 0.0, 10.118]], "atoms": ["Br 0.00 0.00 0.00 → -0.23 -0.06 0.72", "O -2.46 -1.05 0.53 → -2.44 -1.00 -0.27", "O -2.57 -0.50 -0.80 → 0.10 -0.62 -1.00", "Hf -2.96 -1.85 -2.31 → -2.93 -1.78 -2.14", "Hf -0.33 1.02 -2.35 → -0.30 0.96 -2.31", "Hf -3.28 0.95 0.53 → -3.23 0.85 0.40", "Hf -0.66 -2.28 0.56 → -0.64 -2.38 0.21", "O -1.02 -0.98 2.53 → -1.06 -0.70 2.77", "O -1.16 -0.75 -2.91 → -1.26 -0.70 -3.01", "O 1.46 -0.02 -2.79 → 1.48 -0.03 -2.91", "O -3.80 -0.10 -2.91 → -3.74 -0.04 -2.74", "O 0.95 -2.73 -0.83 → 1.01 -2.94 -0.94", "O -3.72 0.02 2.44 → -3.71 -0.08 2.24", "Hf 2.26 1.06 0.46 → 2.22 1.01 0.56", "Hf -2.88 -1.76 2.97 → -2.87 -1.76 2.97", "O -5.04 0.00 -0.19 → -5.01 -0.07 -0.26", "O -1.77 -3.17 -0.91 → -1.81 -3.42 -1.00", "O 1.61 0.00 2.34 → 1.65 0.10 2.55", "O 1.03 2.26 -0.88 → 0.96 2.06 -0.82", "O -4.32 -2.69 -0.90 → -4.34 -2.78 -0.87", "O -1.85 -3.35 1.75 → -1.84 -3.16 1.66", "O -1.60 2.01 -0.94 → -1.64 1.81 -0.87", "Hf 2.36 -1.73 -2.12 → 2.31 -1.71 -2.11", "Hf -0.22 0.87 2.94 → -0.18 1.05 3.18", "O -1.78 1.87 1.67 → -1.84 1.92 1.72", "O 2.86 -0.73 -0.27 → 2.76 -0.78 -0.21", "O -4.46 -2.74 1.67 → -4.47 -2.75 1.66", "O 0.87 2.32 1.66 → 0.88 2.38 1.74", "O 0.84 -2.83 1.74 → 0.79 -2.77 1.64", "Hf -3.32 -4.12 0.38 → -3.34 -4.19 0.41", "O 0.80 -2.71 -3.38 → 0.79 -2.71 -3.40", "Hf -0.57 3.25 0.40 → -0.61 3.20 0.45", "O -4.26 2.33 -0.84 → -4.26 2.29 -0.82"]}, "run_times": ["r²SCAN single point, in the DFT code, 2 runs (97 atoms): 13 to 17 s each on 16 vCPUs (AMD EPYC).", "HSE06 single point, in the DFT code, 2 runs (97 atoms): 75 to 87 s each on 16 vCPUs (AMD EPYC).", "RPA+ single point on r²SCAN's orbitals, in the DFT code, 2 runs (97 atoms): 3,489 to 3,743 s each on 60 vCPUs (Intel Xeon).", "RPA+ single point on HSE06's orbitals, in the DFT code, 2 runs (97 atoms): 3,863 to 4,589 s each on 60 vCPUs (Intel Xeon)."]}